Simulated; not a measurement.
{"formula": "Ni6CuZn", "space_group": "P-6m2", "property": "optical response and colour of a metal", "method": {"name": "r²SCAN", "program": "dft", "known_error": "In our tests on 21 metals, its reflectance near 633 nm missed the measured one by 4 percentage points in the median, but by 19 to 28 in copper, TiN and AuAl₂, and in an earlier test by 38 in VN."}, "notes": ["The spectrum is that of independent particles, without local fields or spin–orbit coupling. The free electrons' damping isn't calculated, but taken as 0.1 eV. The transitions between bands are smeared by 0.1 eV, and their lifetimes, which would smooth peaks and dips, are left out.", "A reflectance is a flat surface's at normal incidence, and the colour is that of its mirror reflection in daylight. They and ε are means over polarisations. The film is free-standing and has that mean ε, and the sunlight is AM1.5G. The sphere is far smaller than the wavelength, and a value for a range is a mean over photon energy.", "These are the figures of the magnetic order that is given, and can change much with that order. The plasma energy and colour can be far off if the moments are false.", "The lowest plasmon is taken as the first energy at which ε₁ rises through zero with an ε₂ under 2, or under 5 if that zero is sharp. The strongest peak of energy loss can lie far higher. Over 8 eV ε₁ often grazes zero, so the plasmon can be many eV wide, and another zero could have counted. Its energy hasn't been tested against measurement.", "The remaining notes are on the crystal's structure and ground state.", "r²SCAN can give a metal moments that are too large, or that the real one lacks, and can choose the wrong order."], "structure": {"cell": {"a": 4.968, "c": 4.069}, "sites": [["Ni", "3j", 0.5029, 0.4971, 0], ["Ni", "3k", 0.8325, 0.1675, 0.5], ["Cu", "1a", 0, 0, 0], ["Zn", "1d", "1/3", "2/3", 0.5]], "relaxed_in": "r²SCAN", "starting_structure": "a calculated one from the Alexandria database"}, "values": {"unscreened_plasma_energy_of_free_electrons_eV": 5.31, "least_unscreened_plasma_energy_over_polarisations_eV": 5.18, "polarisation_of_plasmon_and_onset": "none, as they are those of the mean ε", "lowest_plasmon_eV": 13.25, "interband_onset_eV": null, "reflectance_percent": {"450 nm": 57, "550 nm": 66, "633 nm": 67, "650 nm": 67}, "permittivity_at_633_nm": {"ε1": -12, "ε2": 19}, "interband_ε2": {"0.5 eV": 98, "0.75 eV": 64, "1 eV": 43, "1.25 eV": 28, "1.5 eV": 22, "2 eV": 18, "3 eV": 10, "5 eV": 8.3}, "plasmonic_quality_−ε1/ε2_at_633_nm": 0.61, "colour_CIELAB": {"L*": 85, "a*": -1, "b*": 7, "C*": 7}, "sunlight_absorbed_by_an_opaque_piece_percent": 29, "daylight_through_a_10_nm_film_percent": 25, "width_of_hyperbolic_range_eV": 0.0, "absorption_of_a_small_sphere_in_water_um2_per_um3": {"400 to 700 nm": 18, "700 to 1350 nm": 3.8}, "mean_interband_ε2_from_800_to_2500_nm": 48}, "ground_state": {"method": "r²SCAN", "program": "dft", "energy_above_hull_meV_per_atom": 49, "magnetic_order": "ferromagnetic"}, "notes_on_the_results": {"notes": ["The free electrons' plasma energy is 5.31 eV (5.4 across c and 5.2 along c). The mean ε₁ first rises through zero at 4.63 eV, but with an ε₂ of 6.0 that is too damped to count as a plasmon. The lowest zero that is sharp, or has little loss, is the plasmon at 13.25 eV.", "Up to 8 eV, the mean ε₂ of the transitions between bands has a local peak of 8.3 at 5.0 eV. It is already over 1 at 0.3 eV, the lowest energy that is looked at, so no onset is given. A clear window, in which it stays under 1 just above the plasmon, is looked for only where the plasmon lies under 5 eV.", "Between 0.5 and 5 eV, a small sphere of it in water absorbs with its most prominent peak at 4.31 eV, where its cross-section for each volume is 72 μm² per μm³ and ε is −2.0 + 5.9i for the polarisation that absorbs most. The sphere's plasmon needs ε₁ near −3.5 and a small ε₂.", "From 4.57 eV to 4.66 eV, ε₁ is negative for one polarisation and positive for another. But to count as hyperbolic it has to be larger in size than ε₂ in both, and no such range is 0.05 eV wide. Within that stretch it comes nearest at 4.62 eV, where ε is −0.24 + 5.9i across c and 0.25 + 6.0i along c."]}, "run_times": {"this_property": ["r²SCAN single point with independent-particle optics (8 atoms, 1,200 k-points, 134 bands, k·p interpolation between the k-points, spin-polarised): 4.0 min on 4 vCPUs (AMD EPYC)."]}}